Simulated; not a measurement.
{"formula": "V2Pd13", "space_group": "P-1", "property": "Bader charges", "method": {"name": "r²SCAN, with Bader's analysis of the density", "program": "our DFT code", "known_error": "In our tests on over 100 crystals, our DFT code's and VASP's mean charges of an element differed by 0.01 e in the median, and by about 0.3 e at most, in perchlorates, where our DFT code's match a calculation with all the electrons."}, "notes": ["Sites are numbered by element in the order of the structure's list, and are given only where an element's atoms differ by 0.05 e or more.", "A Bader charge is not an oxidation state: in a salt it's usually smaller, and in an alloy it also counts how the atoms share the space.", "Our own script averages the atoms' charges, and gives any maximum of the density on a bond between two like atoms of a non-metal or metalloid to those atoms.", "Electrons between the atoms, as in an electride, count as an atom's unless the density has a maximum there.", "The remaining notes are on the crystal's structure and ground state.", "r²SCAN can give a metal moments that are too large, or that the real one lacks, and can choose the wrong order."], "caution": "The crystal's structure or ground state is in some doubt; see the notes after the results.", "structure": {"cell": {"a": 4.762, "b": 6.194, "c": 8.181, "alpha": 72.49, "beta": 73.4, "gamma": 82.56}, "sites": [["V", "2i", 0.1394, 0.7935, 0.4645], ["Pd", "1a", 0, 0, 0], ["Pd", "2i", 0.062, 0.405, 0.7261], ["Pd", "2i", 0.1966, 0.1925, 0.2138], ["Pd", "2i", 0.2659, 0.6005, 0.9336], ["Pd", "2i", 0.3218, 0.003, 0.6598], ["Pd", "2i", 0.4022, 0.3978, 0.4026], ["Pd", "2i", 0.4638, 0.8007, 0.1408]], "relaxed_in": "r²SCAN", "starting_structure": "a calculated one from the Alexandria database"}, "values": {"mean_charges_e": {"V": 1.28, "Pd": -0.2}, "charges_of_unlike_sites_e": {"Pd1": -0.04, "Pd2": -0.23, "Pd3": -0.25, "Pd4": -0.05, "Pd5": -0.31, "Pd6": -0.28, "Pd7": -0.14}, "mean_basin_volumes_Å3": {"V": 10.0, "Pd": 15.4}}, "ground_state": {"method": "r²SCAN", "program": "our DFT code", "energy_above_hull_meV_per_atom": 20, "magnetic_order": "antiferromagnetic", "kind_of_order_is_decided_in_this_method": false}, "notes_on_the_results": {"notes": ["The remaining notes are on the crystal's structure and ground state.", "The magnetic order is undecided, since the lowest states are too close to rank with confidence."]}, "run_times": {"this_property": ["Our DFT code, r²SCAN single point with Bader charges (30 atoms, 240 k-points, spin-polarised): 18 min on 16 vCPUs (AMD EPYC)."]}}